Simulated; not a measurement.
{"material": "amorphous Sn₅₇In₄₃ oxide", "family": "amorphous oxide semiconductors", "design": {"base": "In", "second": "Sn", "second_percent": 57, "third": null, "third_percent": 0, "fourth": null, "fourth_percent": 0}, "nominal_atomic_percent": {"In": 15.44, "O": 64.09, "Sn": 20.47}, "method": "One cell of this glass, which learned potentials quenched from the melt and DFT then relaxed. One cell's values scatter about the glass's. Springs kept the hot anions from pairing. So fast a quench leaves more disorder than a real glass has, and the composition may really crystallise or unmix. VASP then calculated the cells in r²SCAN+rVV10 at one k-point, without spin. A cell counts as relaxed if no force is over 0.15 eV/Å. A learned potential proposes how the ions follow a strain or a field, and directions in which it slides are pinned. That can leave one cell's modulus a fifth too high. The moduli are Voigt's averages, an upper bound. Neighbours are counted within 1.32 times the cation's usual distance to its three nearest anions, and their means are over the cations. The mean bond length averages each kind of bond's median. The formation energy is from the elements' crystals and molecules, whose runs had their own cutoff and k-meshes, with no correction. The electrons' responses are plain r²SCAN's. ε∞ is from our DFT code, by perturbation theory on a 3×3×3 mesh, with the cells as VASP had relaxed them. The ions' part of κ is VASP's, with Born charges from a finite field at one k-point. The spectrum is VASP's, of independent electrons on a 3×3×3 mesh, with the empty bands raised by HSE06's shift. Tauc's line is fitted where α is 30,000 to 200,000 per cm, and no gap is given where it ends well below the cells' lowest transitions. The index is at 633 nm, from our DFT code's ε∞, with that spectrum's dispersion.", "check_against_measurements": {"summary": "Against measurements on dense films and bulk glasses of oxides and oxynitrides, this method's mean error, and its root-mean-square error in a change, were: density 1% low and 5% (45 cases); Young's modulus 18% low and 21% (29 cases); index 1% high and 3% (34 cases); dielectric constant κ 3% low and 37% (76 cases); Tauc gap 13% low and 23% (31 cases, and 1 with no value). Over amorphous materials of all sorts, they were 1% high and 2% for 50 bond lengths, and 1% high and 13% for 53 coordination numbers. No formation energy or thermal conductivity was compared. Those cases had ε∞ from VASP's finite field at one k-point, so the index and κ with our DFT code's ε∞ haven't been compared with measurements.", "properties": {"density": {"bar": "met", "least_change_taken_as_resolved": "12%"}, "Young's modulus": {"bar": "missed, with an error in a change of 21% (23% among films), against a bar of 11% and 64% for predicting no change", "least_change_taken_as_resolved": "26%"}, "refractive index": {"bar": "missed, with an error in a change of 4.1% among films, against a bar of 3.5% and 19% for predicting no change", "least_change_taken_as_resolved": "7%"}, "dielectric constant κ": {"bar": "missed, with an error in a change of 37% (45% among films), against a bar of 15% and 90% for predicting no change", "least_change_taken_as_resolved": "57%"}, "mean bond length": {"bar": "missed, with an error in a change of 2.7% among films, against a bar of 2% and 22% for predicting no change", "least_change_taken_as_resolved": "4%"}, "mean coordination number": {"bar": "missed, with an error in a change of 13% (15% among films), against a bar of 10% and 69% for predicting no change", "least_change_taken_as_resolved": "17%"}}}, "atoms_in_the_cell": {"In": 16, "O": 66, "Sn": 21}, "density_g_per_cm3": 6.492, "youngs_modulus_gpa": 114.529, "mean_coordination": 5.595, "mean_bond_length_angstrom": 2.097, "formation_energy_ev_per_atom": -1.754, "static_dielectric_constant": 13.525, "refractive_index": 2.128, "bulk_modulus_gpa": 118.002, "shear_modulus_gpa": 42.791, "electronic_dielectric_constant": 4.271, "hse06_gap_between_levels_at_gamma_ev": 2.23, "failures": [], "structure_from_the_learned_potential": {"cubic_cell_side_angstrom": 11.158, "positions_angstrom": {"In": [[5.423, 4.187, 8.025], [0.466, 6.466, 6.19], [6.203, 9.778, 6.526], [8.301, 5.627, 1.543], [0.509, 3.628, 8.034], [8.798, 6.089, 9.003], [9.729, 9.13, 0.724], [0.856, 6.469, 1.382], [2.948, 9.376, 6.8], [8.481, 10.158, 9.073], [0.049, 0.958, 10.417], [6.508, 4.347, 4.264], [3.066, 1.423, 7.901], [5.75, 1.27, 9.7], [3.382, 9.789, 10.31], [4.744, 5.287, 1.564]], "O": [[9.531, 6.617, 7.091], [3.936, 0.18, 3.052], [4.979, 0.903, 0.593], [6.872, 0.19, 8.11], [5.083, 4.517, 5.919], [10.982, 10.882, 4.976], [9.615, 7.978, 9.722], [9.778, 4.086, 8.736], [6.767, 7.905, 5.361], [2.581, 7.347, 2.368], [7.874, 3.331, 5.532], [10.429, 9.971, 7.888], [10.333, 2.581, 0.278], [5.916, 6.997, 1.534], [11.038, 8.158, 2.07], [2.135, 5.263, 4.789], [2.04, 1.792, 10.961], [10.57, 7.671, 4.918], [1.98, 0.106, 6.453], [3.11, 2.036, 4.716], [4.766, 8.469, 7.26], [7.075, 2.899, 8.444], [11.002, 4.481, 6.227], [8.313, 7.656, 1.092], [11.094, 10.086, 10.623], [7.969, 10.17, 11.128], [4.775, 5.745, 3.639], [1.219, 7.371, 10.685], [1.584, 4.536, 9.578], [7.934, 9.051, 7.365], [4.254, 2.873, 9.346], [7.681, 6.02, 3.635], [5.535, 2.538, 3.623], [1.641, 4.405, 1.27], [4.059, 3.147, 1.342], [6.921, 0.3, 5.108], [0.815, 1.533, 8.457], [2.406, 10.483, 0.912], [4.423, 10.533, 5.746], [8.279, 4.907, 10.712], [10.353, 5.231, 1.821], [9.331, 1.514, 6.591], [2.525, 3.343, 7.255], [5.213, 1.923, 6.591], [3.748, 5.413, 10.943], [3.817, 7.831, 9.806], [4.463, 8.445, 3.837], [9.311, 1.108, 9.438], [7.674, 1.279, 2.428], [1.736, 9.966, 3.597], [0.496, 2.055, 5.641], [1.981, 9.589, 8.696], [6.6, 4.226, 1.947], [9.827, 10.513, 2.396], [1.385, 1.716, 2.548], [4.153, 0.067, 9.008], [4.009, 5.783, 8.197], [6.753, 5.862, 8.315], [2.176, 7.805, 5.656], [8.87, 9.415, 4.515], [1.066, 6.986, 8.111], [9.958, 2.947, 3.383], [6.581, 8.415, 9.744], [4.678, 9.292, 0.806], [7.059, 2.284, 10.977], [6.78, 9.387, 2.611]], "Sn": [[8.039, 10.795, 3.336], [8.727, 7.954, 5.902], [0.279, 8.628, 9.19], [2.885, 3.614, 10.816], [3.358, 9.39, 2.372], [10.868, 9.287, 3.708], [9.905, 3.08, 5.315], [5.389, 7.272, 8.676], [0.027, 3.362, 1.904], [6.166, 2.239, 1.63], [3.199, 6.892, 4.231], [4.916, 0.996, 4.731], [7.299, 1.727, 6.792], [3.107, 1.184, 1.445], [6.33, 7.56, 3.458], [8.696, 2.985, 10.042], [2.502, 6.36, 9.462], [11.068, 0.424, 6.923], [1.506, 0.756, 4.379], [6.624, 8.726, 0.559], [3.273, 3.834, 5.53]]}}, "structure_relaxed_by_dft": {"cubic_cell_side_angstrom": 11.127, "positions_angstrom": {"In": [[5.398, 4.165, 8.001], [0.458, 6.447, 6.166], [6.183, 9.751, 6.514], [8.288, 5.618, 1.551], [0.516, 3.622, 8.001], [8.766, 6.068, 8.975], [9.7, 9.107, 0.721], [0.856, 6.444, 1.379], [2.935, 9.347, 6.778], [8.455, 10.112, 9.043], [0.053, 0.949, 10.384], [6.499, 4.351, 4.257], [3.061, 1.412, 7.875], [5.744, 1.248, 9.683], [3.359, 9.765, 10.282], [4.723, 5.284, 1.558]], "O": [[9.491, 6.581, 7.062], [3.93, 0.175, 3.047], [4.971, 0.898, 0.598], [6.85, 0.178, 8.084], [5.077, 4.524, 5.901], [10.926, 10.861, 4.956], [9.579, 7.956, 9.694], [9.748, 4.063, 8.687], [6.724, 7.875, 5.358], [2.583, 7.317, 2.359], [7.854, 3.329, 5.517], [10.402, 9.919, 7.85], [10.309, 2.576, 0.271], [5.885, 6.993, 1.529], [11.009, 8.13, 2.066], [2.128, 5.235, 4.746], [2.037, 1.78, 10.928], [10.54, 7.651, 4.896], [1.968, 0.101, 6.426], [3.1, 2.03, 4.696], [4.747, 8.432, 7.227], [7.061, 2.889, 8.423], [10.974, 4.474, 6.185], [8.286, 7.642, 1.1], [11.069, 10.052, 10.593], [7.929, 10.161, 11.094], [4.777, 5.746, 3.631], [1.215, 7.355, 10.658], [1.568, 4.523, 9.561], [7.919, 9.01, 7.339], [4.247, 2.853, 9.327], [7.684, 6.029, 3.645], [5.52, 2.542, 3.618], [1.649, 4.389, 1.275], [4.049, 3.141, 1.349], [6.911, 0.312, 5.095], [0.819, 1.526, 8.435], [2.376, 10.453, 0.916], [4.406, 10.515, 5.741], [8.283, 4.896, 10.693], [10.33, 5.212, 1.846], [9.299, 1.496, 6.566], [2.53, 3.341, 7.236], [5.191, 1.934, 6.576], [3.757, 5.396, 10.891], [3.806, 7.81, 9.785], [4.446, 8.434, 3.842], [9.287, 1.089, 9.404], [7.666, 1.296, 2.414], [1.732, 9.929, 3.603], [0.499, 2.059, 5.632], [1.97, 9.567, 8.665], [6.591, 4.233, 1.947], [9.804, 10.499, 2.382], [1.378, 1.714, 2.545], [4.149, 0.055, 8.977], [3.978, 5.761, 8.147], [6.726, 5.826, 8.311], [2.158, 7.774, 5.646], [8.832, 9.384, 4.497], [1.053, 6.96, 8.086], [9.932, 2.913, 3.373], [6.571, 8.37, 9.718], [4.658, 9.278, 0.801], [7.042, 2.29, 10.951], [6.75, 9.382, 2.608]], "Sn": [[8.021, 10.779, 3.325], [8.69, 7.911, 5.868], [0.277, 8.597, 9.162], [2.883, 3.599, 10.778], [3.344, 9.359, 2.368], [10.836, 9.263, 3.694], [9.875, 3.067, 5.301], [5.365, 7.242, 8.644], [0.031, 3.345, 1.9], [6.15, 2.25, 1.629], [3.191, 6.873, 4.226], [4.906, 0.996, 4.718], [7.281, 1.722, 6.777], [3.1, 1.18, 1.446], [6.307, 7.548, 3.45], [8.676, 2.973, 10.005], [2.492, 6.341, 9.43], [11.03, 0.416, 6.908], [1.5, 0.752, 4.375], [6.598, 8.711, 0.557], [3.274, 3.824, 5.508]]}}, "run_times": ["melt and quench on the learned potential PET-MAD-S 1.6, 2 runs (103 atoms): 4,149 to 4,386 s each on 16 vCPUs (AMD EPYC, Intel Xeon).", "r²SCAN response to a field in our DFT code, 4 runs (103 atoms): 30 to 40 s each on one H100."]}